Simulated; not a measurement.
{"formula": "ScCrPt4Ga2", "space_group": "P4/mmm", "property": "magnetic moments under pressure", "method": {"name": "r²SCAN, from cells of slightly less and more volume with the shape and atoms relaxed, at 0 K", "program": "dft", "known_error": "In our tests of r²SCAN on three strongly magnetic metals, the net moment's fall with pressure was within 12% of the measured one in two of them, but three times too small in YFe₂, and in 29 crystals whose d ln m/d ln V was 1 or more, another meta-GGA found no magnetic order in half, and typically differed by a factor of two in the rest."}, "notes": ["The values leave out spin–orbit coupling.", "The remaining notes are on the crystal's structure and ground state.", "r²SCAN puts the magnetic metals Cr, Fe and Co too low in energy beside many of their compounds, so one that has been made can seem unstable, most of all where that element is among its competing phases.", "r²SCAN can give a metal moments that are too large, or that the real one lacks, and can choose the wrong order."], "values": {"log_moment_slope_with_log_volume": 0.57, "hydrostatic_bulk_modulus_GPa": 185}, "structure": {"cell": {"a": 4.039, "c": 7.444}, "sites": [["Sc", "1a", 0, 0, 0], ["Cr", "1d", 0.5, 0.5, 0.5], ["Pt", "4i", 0, 0.5, 0.2543], ["Ga", "1b", 0, 0, 0.5], ["Ga", "1c", 0.5, 0.5, 0]], "relaxed_in": "r²SCAN", "starting_structure": "a calculated one from the Open Quantum Materials Database"}, "ground_state": {"method": "r²SCAN", "program": "dft", "energy_above_hull_meV_per_atom": 58, "magnetic_order": "antiferromagnetic"}, "notes_on_the_results": {"notes": ["With 2% less and more volume (steps of 0.02 in ln V), and the shape and atoms relaxed, in the same magnetic order, the pressure changes by +3.89 and −3.52 GPa, which is a bulk modulus of 185 GPa. Each 1% of volume changes a by 0.35% and c by 0.31%.", "The integral of the spin density's size, which is 0.53 μB per atom, changes by −1.15% when squeezed and by +1.12% when stretched, so d ln m/d ln V is 0.57."]}, "run_times": {"this_property": ["r²SCAN relaxation in a fixed cell, 7 runs (16 atoms, 392 k-points, spin-polarised): from 44 s (1 step) to 64 s (2 steps) on 16 vCPUs, summing to 6.4 min."]}}